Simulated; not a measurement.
{"film": "amorphous In–Ga–Zn oxide (In:Ga:Zn = 1:1:2)", "defect": "one added H", "method": "Plane-wave PAW DFT in VASP 6.6.1, with the potentials In_d, Ga_d_GW, Zn, O and H, at 450 eV, in a periodic amorphous cell of about 72 metal atoms, made self-consistent at the one k-point (¼, ¼, ¼). Each run begins with a rough one in PBEsol, which in a charged cell gives a BRMIX warning, as it starts from neutral atoms. Every run is a single point at a structure that r²SCAN relaxed in our DFT code, in a cell that a learned potential had quenched. A defect's structure is a minimum from a search about one site. It needn't be the lowest there, nor its charge the stable one. The cell has one defect for about 100 O, and a uniform background cancels any charge. Its O are matched to the perfect film's by the least movement, which also names any vacant site, and a distance from the defect is from the nearest of that site and its H. r²SCAN and LAK are meta-GGAs, and HSE06 is a screened hybrid. A quadrupole coupling, as NMR sees it, is C_Q = eQV_zz/h, where V_zz is the largest principal value in size of the electric field gradient at the nucleus, with the atoms at rest and no spin. η is that tensor's asymmetry, from 0 to 1, and near 1 the sign of C_Q means little. Q is 2.85783 for ²H, −25.58 for ¹⁷O, 772 for ¹¹⁵In, 107 for ⁷¹Ga and 122 for ⁶⁷Zn, in mb (Pyykkö, Mol. Phys. 116, 1328, 2018), the last good to 8%. The cores are frozen, so their polarisation is left out. The atoms described are any H, any hydroxyl's O, the nearest metal to any H on metal and, where electrons are trapped, the nearby metal or pair of metals whose spheres gain most s electrons in r²SCAN. Beside an H, those must also match the metals that hold the electrons in our DFT code. If that leaves no O or no metal, the most changed one is added, which is that within 4 Å whose 1s level the defect moves most, up or down. In, Ga and Zn count as bonded to O within 2.65, 2.35 and 2.5 Å, and to H within 2.45, 2.2 and 2.25, and H to O within 1.3.", "film's_making": "The film is modelled by 8 cubic, periodic and stoichiometric cells of 162 atoms, with no surface and no hydrogen of their own. A learned potential cooled each from a melt, at 30 K/ps from 1,900 to 700 K, at no pressure. Most compositions were cooled more slowly, but those like this one then tend to crystallise. r²SCAN relaxed the cells to zero pressure, though a cube keeps a shear stress of about 1 GPa, and aged them: it put a vacancy (neutral, and +2) or a proton at each O, or a hydride beside each metal atom, relaxed, undid that and relaxed again, and kept any form that was over 0.04 eV lower with no O–O or metal–metal bond. A wider search can still find lower ones. A sputtered or ALD film isn't made so, and its structure may differ.", "known_errors": "Against PySCF's r²SCAN with all electrons in 11 small molecules, the gradients at In, Ga and Zn were on average 10 to 12% too small with the usual potentials, and 2 to 4% with semicore ones, which free the next s and p shells. With either they were about 4% too small at O, and 3% too large at H. In four cells of amorphous InGaZnO₄, semicore potentials raised In's by 10%, Ga's by 9% and Zn's by 4%. No value here is corrected for that. In five defects' cells with the usual potentials, a cutoff of 600 eV or four k-points moved an element's in r²SCAN by under 1% on average. No larger cell was tried, and no second code has repeated a film.", "lab_check": "Against seven measured couplings of Zn, Ga and O in crystalline oxides and hydroxides, r²SCAN's median miss was 20%, which misses our bar of 15%, LAK's 20% and HSE06's 18%. r²SCAN's were 20 to 26% too small at three Ga, 43% at the one Zn, and up to 17% too large at three O. With semicore potentials, which we tried afterwards, its median miss was 18%. We found none at In or H, or in a film.", "series": "Quadrupole couplings: added H atoms in amorphous In–Ga–Zn oxide (In:Ga:Zn = 1:1:2)", "cell": {"name": "cell 5, site 159", "atoms_with_no_defect": "In18 Ga18 Zn36 O90", "side_Å": 12.83, "film's_density_g/cm³": 5.67}, "charge": "−1", "hydrogen_is": "a hydroxyl", "atoms_within_4_Å_of_the_defect_or_described_below,_by_their_numbers_in_this_cell,_xyz_in_Å": "H 162: 0.00 0.00 0.00; O 147: -0.36 0.63 -0.66; O 159: 0.19 -1.35 0.96; Zn 45: 1.20 0.88 -1.89; Zn 39: -1.45 -0.70 -1.88; Zn 68: -1.49 1.99 0.35; Ga 21: -1.33 -0.81 2.00; O 136: -2.43 0.30 1.00; O 134: 2.58 -0.44 -1.28; Zn 63: 0.11 -2.90 -0.35; Ga 27: 1.71 -1.59 1.95; O 87: -0.09 -0.11 -3.14; In 3: 1.77 2.65 0.55; O 98: -1.53 -2.63 -1.35; O 110: 3.03 -0.29 1.83; O 158: -0.96 0.29 3.46; Ga 26: 3.76 -0.11 0.13; O 97: -3.32 -0.29 -1.83; O 90: 1.93 2.68 -1.94; Ga 34: -3.82 -0.29 -0.07; O 76: 1.52 -3.08 -1.79; O 80: -1.94 3.22 -1.04; O 84: -1.25 3.24 1.91; O 119: -1.97 -2.43 2.44", "about_this_form": ["In r²SCAN this form's highest filled level lies over the conduction edge or within 0.3 eV of it, so in a larger cell the band may take its electrons.", "Its H is bonded as at charge +1, and metals nearby trap the two further electrons. Except in Ga-rich films with no In, such forms nearly always lie over their site's form at +1 in HSE06, even with the Fermi level at the conduction edge."], "nuclei": [{"nucleus": "²H of atom 162", "is": "a hydroxyl's H", "neighbours_(and_how_many_O_each_metal_has)": "nearest O at 0.986 and 1.67 Å; its O has Zn at 2.00 Å (4 O), Zn at 2.03 Å (4 O), Zn at 2.11 Å (4 O)", "C_Q_MHz": {"r²SCAN": 0.222, "LAK": 0.221, "HSE06": 0.224}, "η": {"r²SCAN": 0.04, "LAK": 0.04, "HSE06": 0.04}}, {"nucleus": "¹⁷O of atom 147", "is": "a hydroxyl's O", "neighbours_(and_how_many_O_each_metal_has)": "Zn at 2.00 Å (4 O), Zn at 2.03 Å (4 O), Zn at 2.11 Å (4 O); H at 0.986 Å", "from_the_defect_Å": 0.99, "in_the_perfect_film": "Zn at 1.92 Å (4 O), Zn at 1.95 Å (4 O), In at 2.02 Å (5 O)", "moved_from_there_Å": 1.33, "in_the_perfect_film_in_r²SCAN": {"C_Q_MHz": 4.0, "η": 0.47}, "C_Q_MHz": {"r²SCAN": -4.13, "LAK": -4.54, "HSE06": -4.23}, "η": {"r²SCAN": 0.31, "LAK": 0.27, "HSE06": 0.34}}, {"nucleus": "¹¹⁵In of atom 3", "is": "a metal with a share of the trapped electrons", "neighbours": "O at 2.14, 2.24, 2.25 and 2.50 Å; nearest metal Zn at 2.92 Å", "from_the_defect_Å": 3.23, "in_the_perfect_film": "O at 2.02, 2.08, 2.14, 2.22 and 2.26 Å; nearest metal Zn at 2.90 Å", "moved_from_there_Å": 0.24, "s_electrons_gained_in_r²SCAN": 0.21, "in_the_perfect_film_in_r²SCAN": {"C_Q_MHz": -365, "η": 0.4}, "C_Q_MHz": {"r²SCAN": -275, "LAK": -286, "HSE06": -302}, "η": {"r²SCAN": 0.3, "LAK": 0.28, "HSE06": 0.29}}], "other_atoms_within_4_Å": {"columns": "the atom (and its neighbours), its distance from the defect in Å, C_Q in MHz in the perfect film in r²SCAN, the same here in r²SCAN, LAK and HSE06, and η here in r²SCAN", "rows": ["O 159 (Ga2Zn) 1.67 5.86 4.43 4.20 4.62 0.38", "Zn 45 (4 O) 2.40 -14.1 -17.8 -18.0 -18.5 0.75", "Zn 39 (4 O, was 3 O) 2.48 53.7 24.0 24.4 24.1 0.82", "Zn 68 (4 O) 2.51 -13.0 25.8 26.3 25.8 0.38", "Ga 21 (4 O) 2.54 -11.7 -17.7 -17.7 -18.5 0.40", "O 136 (Ga2Zn) 2.64 5.29 5.39 5.14 5.55 0.44", "O 134 (Ga2Zn) 2.91 5.60 5.43 5.01 5.66 0.60", "Zn 63 (4 O) 2.92 8.3 -8.4 -8.5 -8.6 0.83", "Ga 27 (4 O) 3.04 -13.1 9.9 9.9 10.3 0.63", "O 87 (GaZn3) 3.14 3.61 2.02 1.97 2.04 0.76", "O 98 (Zn4) 3.33 1.69 1.63 1.51 1.70 0.78", "O 110 (InGa2) 3.55 5.12 5.21 4.84 5.54 0.54", "O 158 (GaZn3) 3.60 -2.88 -2.71 -2.55 -2.87 0.54", "Ga 26 (4 O) 3.76 -9.4 -10.2 -10.2 -10.5 0.87", "O 97 (InGaZn) 3.81 4.41 4.29 3.87 4.54 0.48", "O 90 (InZn3) 3.83 2.39 2.45 2.20 2.55 0.56", "Ga 34 (4 O) 3.84 -7.8 -7.8 -7.7 -8.1 0.21", "O 76 (Ga2Zn) 3.88 5.32 5.36 4.97 5.58 0.19", "O 80 (GaZn2) 3.90 4.39 4.20 3.80 4.42 0.15", "O 84 (Zn4) 3.96 1.59 -1.96 -1.93 -1.97 0.86", "O 119 (GaZn2) 3.97 3.63 3.34 3.09 3.46 0.90"]}, "run_times": ["r²SCAN ground state, with core levels and field gradients, in VASP, 2 runs (162 to 163 atoms): 559 to 637 s each on 16 vCPUs (AMD EPYC).", "LAK ground state, with core levels and field gradients, in VASP (163 atoms): 903 s on 16 vCPUs (AMD EPYC).", "HSE06 ground state, with core levels and field gradients, in VASP (163 atoms): 4,031 s on 16 vCPUs (AMD EPYC)."]}